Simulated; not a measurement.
{"formula": "Fr3AmSb2O6", "space_group": "P-3m1", "property": "magnetic ground state among collinear orders", "method": {"name": "r²SCAN", "program": "dft", "known_error": "On compounds of Ce, Yb and the actinides in our tests, it told rightly whether a magnet has a net moment or is an antiferromagnet in 29 of 41, and gave moments to 30 of 43 that have no magnetic order."}, "notes": ["The moments are spins alone, and a site's is that within a sphere whose radius is about 0.4 of its atom's shortest bond.", "The values with spin–orbit coupling rest on a further run, with no atom moved and the spins started along c. All the others leave it out.", "Nearly all the compounds of Am and Fr from which the hull is built are copies of like elements' compounds, so a missing competing phase is likelier than usual.", "A partly filled 5f shell has several states in r²SCAN, and a calculation can end in one that is up to 0.1 eV per atom above the lowest, with another gap and another ranking of the magnetic orders. In our tests against measurement, r²SCAN bound trivalent americium too weakly, by about 0.8 eV for each Am atom, and tetravalent by 0.4. So it can make americium divalent where it really isn't.", "The moments on americium are the spins alone, without the orbital moment. In trivalent americium, the usual kind, the orbital moment cancels the spin, so americium may really have no moment.", "r²SCAN puts the filled 5f levels of americium too high and the empty ones too low, so the real gap may be much wider than r²SCAN's, as it was by 1.5 to 2 eV in our tests of three dioxides.", "The ground state's two gaps alone don't show whether spin–orbit coupling has inverted the bands.", "With spin–orbit coupling a gap in r²SCAN is usually too narrow, unless the bands are inverted, so it needn't be nearer the real one than the gap without."], "caution": "Some of these results are doubtful; see the notes after them.", "structure": {"cell": {"a": 6.421, "c": 8.069}, "sites": [["Fr", "1a", 0, 0, 0], ["Fr", "2d", "1/3", "2/3", 0.319], ["Am", "1b", 0, 0, 0.5], ["Sb", "2d", "1/3", "2/3", 0.7744], ["O", "6i", 0.1772, 0.8228, 0.6653]], "relaxed_in": "r²SCAN", "starting_structure": "a guess, made by putting other elements into another crystal's structure, with its cell estimated from like compounds, by learned potentials and a fit to DFT's volumes"}, "values": {"magnetic_order": "ferromagnetic", "kind_of_order_is_decided_in_this_method": false, "net_moment_μB_per_formula_unit": 6.0, "magnetisation_T": 0.24, "site_moments_μB": {"Am": 5.48}, "with_spin_orbit": {"sizes_of_spin_moments_μB": {"Am": 5.28}, "net_spin_moment_μB_per_formula_unit": 5.82}, "without_it_on_the_same_k_points": {"sizes_of_spin_moments_μB": {"Am": 5.48}, "net_spin_moment_μB_per_formula_unit": 6.0}, "list_of_orders": [{"order": "parallel spins", "energy_meV_per_magnetic_atom": 0}, {"order": "spins opposed in none of the Am–Am pairs at 6.42 Å and all at 8.07 Å", "energy_meV_per_magnetic_atom": 0.0}, {"order": "spins opposed in 2/3 of the Am–Am pairs at 6.42 Å and all at 8.07 Å", "energy_meV_per_magnetic_atom": 1.8}, {"order": "spins opposed in 2/3 of the Am–Am pairs at 6.42 Å and none at 8.07 Å", "energy_meV_per_magnetic_atom": 1.9}]}, "ground_state": {"method": "r²SCAN", "program": "dft", "energy_above_hull_meV_per_atom": 0}, "notes_on_the_results": {"notes": ["By their coarse meshes of k-points, the list's energies can be several meV off.", "The magnetic order is undecided, since the lowest states are too close to rank with confidence. One of them has opposed spins and no net moment, and the values are for another.", "This is the lowest state found from four collinear starts. The list's distances and energies, per Am, are from rougher runs with fewer k-points, on the structure relaxed from parallel spins. With the full k-points, and relaxed only where that promised a gain, the best other state lies within 0.1 meV per Am of it. In the rougher runs, an opposed order at +1.8 meV per Am has a gap in r²SCAN that is 0.06 eV wider than parallel spins'."]}}